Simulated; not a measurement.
{"formula": "Sm4GaSbS9", "space_group": "Aea2", "property": "relaxed structure and ground state", "method": {"name": "optB86b-vdW", "program": "VASP 6.6.1", "in_general": "The crystal is relaxed with density functional theory in VASP, a plane-wave PAW code, using optB86b-vdW, a nonlocal van der Waals functional, with spin. DFT starts from a learned potential's guess (PET-MAD or PET-OMat) where that lies near the starting structure, and from the starting structure too where the guess goes far. A few collinear magnetic orders are tried wherever a moment survives, and the relaxation keeps the starting symmetry unless such an order lowers it. All this is at 0 K, for perfectly ordered crystals, without zero-point energy, spin–orbit coupling or a Hubbard U. VASP gives the energies, forces and stresses, and our own optimiser moves the atoms and the cell, with the stress corrected for the finite cutoff.", "caveats": ["Sm's empty 4f level may really lie below the conduction band, and narrow the gap.", "Holding 4f in the core can leave false steps in formation energy against La and Lu, which keep it in the valence. We haven't measured them in optB86b-vdW. A frozen 4f shell overstates the lanthanides' contraction. In our r²SCAN tests against measured cells, insulators' volumes were typically 2% too large with Pr or Nd and 1 to 2% too small with Dy to Tm, against 0.5% too large with Y, La or Lu.", "Our PAW files hold the 4f electrons of Sm in the core, as those of a trivalent ion, so its 4f moments and levels are left out unless a method treats that shell by name."]}, "notes": ["Sm is calculated as trivalent, with its 4f electrons held in the core, so their moment and levels are left out."], "values": {"volume_Å3_per_atom": 22.55, "density_g_per_cm3": 5.31, "formation_energy_eV_per_atom": -1.662, "band_gap_eV": 2.12, "least_direct_gap_eV": 2.17, "magnetic_order_without_4f_moments": "none"}, "structure": {"cell": {"a": 13.654, "b": 13.967, "c": 14.193}, "sites": [["Sm", "8b", 0.1019, 0.1731, 0], ["Sm", "8b", 0.1032, 0.1102, 0.4472], ["Sm", "8b", 0.1813, 0.1661, 0.7174], ["Sm", "8b", 0.1839, 0.391, 0.4899], ["Ga", "8b", 0.0923, 0.3957, 0.2272], ["Sb", "8b", 0.1131, 0.4191, 0.7594], ["S", "4a", 0, 0, 0.0063], ["S", "4a", 0, 0, 0.6343], ["S", "8b", 0.0062, 0.1963, 0.822], ["S", "8b", 0.0668, 0.2524, 0.576], ["S", "8b", 0.0808, 0.0941, 0.2485], ["S", "8b", 0.1007, 0.408, 0.9341], ["S", "8b", 0.1912, 0.3029, 0.1319], ["S", "8b", 0.1986, 0.4892, 0.315], ["S", "8b", 0.2445, 0.2346, 0.3835], ["S", "8b", 0.2489, 0.0571, 0.0702]], "relaxed_in": "optB86b-vdW", "starting_structure": "a measured one from the Crystallography Open Database", "before_relaxation": {"space_group": "Aea2", "cell": {"a": 13.64, "b": 13.983, "c": 14.166}, "sites": [["Sm", "8b", 0.101, 0.1722, 0], ["Sm", "8b", 0.1038, 0.1119, 0.4441], ["Sm", "8b", 0.1811, 0.1655, 0.7157], ["Sm", "8b", 0.1855, 0.391, 0.4881], ["Ga", "8b", 0.0925, 0.395, 0.2263], ["Sb", "8b", 0.1131, 0.421, 0.7585], ["S", "4a", 0, 0, 0.0058], ["S", "4a", 0, 0, 0.6374], ["S", "8b", 0.0054, 0.195, 0.8206], ["S", "8b", 0.068, 0.2527, 0.5737], ["S", "8b", 0.0819, 0.0933, 0.2454], ["S", "8b", 0.0998, 0.4109, 0.9306], ["S", "8b", 0.1901, 0.3033, 0.1315], ["S", "8b", 0.1982, 0.4878, 0.3125], ["S", "8b", 0.2464, 0.2344, 0.3826], ["S", "8b", 0.2498, 0.0571, 0.0682]]}}, "measured": ["Measured at an unlisted temperature: a = 13.640 Å, b = 13.983 Å and c = 14.166 Å (Chen et al., Journal of the American Chemical Society, 2011; COD 4105840). The relaxed volume is 0.2% larger. In the measured cell, the relaxed fractional coordinates put every atom within 0.07 Å of its measured place."], "notes_on_the_results": {"notes": ["Relaxed Sm₄GaSbS₉: space group Aea2, 60 atoms in the primitive cell, 22.55 Å³ per atom, 5.31 g/cm³", "Neighbours: Sm1 has 7 S (6 at 2.75 to 2.88 and 1 at 3.41 Å) [1 more S at 3.71 Å]. Sm2 and Sm3 have 8 S (6 at 2.74 to 2.85 and 2 at 3.38 to 3.59 Å) [more S from 3.70 Å]. Sm4 has 8 S (7 at 2.73 to 3.06 and 1 at 3.73 Å). Ga has 4 S at 2.30 to 2.33 Å [GaS₄ tetrahedron, angles 105 to 112°]. Sb has 4 S (2 at 2.49, 1 at 2.66 and 1 at 2.86 Å) [SbS₄, all to one side, with angles of 79 to 159°]. S1 has 4 Sm (2 at 2.79 and 2 at 2.95 Å). S2 has 2 Ga at 2.33 Å (111° apart) and 4 Sm (2 at 3.38 and 2 at 3.59 Å). S3 has 1 Ga at 2.30 Å and 4 Sm (2 at 2.85 to 2.86 and 2 at 3.56 to 3.73 Å). S4, S9 and S10 have 4 Sm at 2.73 to 2.81 Å. S5 has 2 Sb at 2.49 and 2.66 Å and 2 Sm at 2.85 and 3.43 Å. S6 has 1 Sb at 2.49 Å and 4 Sm at 2.80 to 3.41 Å. S7 has 1 Ga at 2.31 Å and 3 Sm (1 at 2.85, 1 at 2.88 and 1 at 2.91 Å). S8 has 1 Ga at 2.32 Å, 2 Sm at 2.84 Å and 1 Sb at 2.86 Å. The shortest Sm–Sb distance is 3.70 Å, Sb–Sb 3.83 Å, Sm–Ga 3.84 Å and Ga–Ga 3.85 Å.", "Formation energy: −1.662 eV per atom, from rhombohedral Sm (space group R-3m), α-Ga (space group Cmce), rhombohedral Sb (space group R-3m) and orthorhombic S₈ (space group Fddd).", "Holding 4f in the core can leave false steps in formation energy against La and Lu, which keep it in the valence. We haven't measured them in optB86b-vdW. A frozen 4f shell overstates the lanthanides' contraction. In our r²SCAN tests against measured cells, insulators' volumes were typically 2% too large with Pr or Nd and 1 to 2% too small with Dy to Tm, against 0.5% too large with Y, La or Lu. Sm's empty 4f level may really lie below the conduction band, and narrow the gap.", "Magnetism: no moments survive from a start with parallel spins. Sm's 4f moment is left out, since its 4f electrons are held in the core.", "Band gap (optB86b-vdW): 2.12 eV, indirect, from a point near k = (0.33, 0, 0) to the zone-boundary point k = (0, 0, 1). The least direct gap is 2.17 eV, at a point near k = (0.27, 0, 0). Here k is in the reciprocal axes of the conventional cell."]}, "run_times": {"this_calculation": ["The learned potential PET-OMat, first guess at the structure, which DFT may not use (60 atoms): 10 s on 4 vCPUs (AMD EPYC).", "VASP, optB86b-vdW single point, 2 runs (60 atoms): 6.4 min (4 k-points, spin-polarised, light settings) and 9.3 min (3×3×3 k-mesh) on 32 vCPUs (AMD EPYC).", "The learned potential PET-OMat, finite-difference Hessian to precondition DFT's relaxation (60 atoms): 18 s on 4 vCPUs (AMD EPYC).", "VASP, optB86b-vdW relaxation (60 atoms, 4 k-points, 4 steps): 14 min on 32 vCPUs (AMD EPYC).", "VASP, optB86b-vdW single point with band energies (60 atoms, 8 k-points, bands at 113 k-points): 87 min on 32 vCPUs (AMD EPYC).", "Together these used 62 vCPU-hours."]}}